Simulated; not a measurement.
{"formula": "La2MgMnO6", "space_group": "R-3", "property": "electric field gradients and quadrupole couplings", "method": {"name": "r²SCAN+U (U = 1.7 eV on Mn)", "program": "dft", "known_error": "In our tests on 74 crystals, none a known magnet or with a U, 83 quadrupole couplings lay typically 10% from the measured ones, but small ones can be far off, and in four salts with nearly degenerate d orbitals Fe's Mössbauer splittings were mostly 1.6 to 3 times too large."}, "notes": ["The gradients are for atoms at rest. Vzz is the tensor's principal value of largest size. A coupling is the size of eQVzz/h, for the isotope's tabulated quadrupole moment Q (Stone, IAEA, INDC(NDS)-0833, 2021).", "The gradients are those of the magnetic state, whose order, uneven filling of the orbitals or slight distortion can give a site a gradient or an asymmetry that the structure's symmetry forbids. Where it makes a site's atoms differ, the largest is given. An NQR line leaves out the hyperfine field of that order, which would split it.", "The remaining notes are on the crystal's structure and ground state.", "In our tests on oxides, the gap in r²SCAN with a U missed measured ones by 0.5 eV on average, and was about as often too wide as too narrow.", "r²SCAN+U can choose the wrong magnetic order, or give one to a crystal that really has none."], "structure": {"cell": {"a": 5.517, "c": 13.282}, "sites": [["La", "6c", 0, 0, 0.2505], ["Mg", "3a", 0, 0, 0], ["Mn", "3b", 0, 0, 0.5], ["O", "18f", 0.0138, 0.4483, 0.2479]], "relaxed_in": "r²SCAN+U (U = 1.7 eV on Mn)", "starting_structure": "a calculated one from the Materials Project"}, "values": {"sites": {"La": {"Vzz_1e21_V_per_m2": 7.43, "asymmetry": 0.0, "isotope": "139La", "quadrupole_coupling_size_MHz": 37.0, "highest_NQR_line_MHz": 7.94}, "Mg": {"Vzz_1e21_V_per_m2": 0.28, "asymmetry": 0.0, "isotope": "25Mg", "quadrupole_coupling_size_MHz": 1.35, "highest_NQR_line_MHz": 0.406}, "Mn": {"Vzz_1e21_V_per_m2": 0.29, "asymmetry": 0.06, "Vzz_axis": "along c", "isotope": "55Mn", "quadrupole_coupling_size_MHz": 2.32, "highest_NQR_line_MHz": 0.697}, "O": {"Vzz_1e21_V_per_m2": 5.02, "asymmetry": 0.29, "isotope": "17O", "quadrupole_coupling_size_MHz": 3.11, "highest_NQR_line_MHz": 0.917}}}, "ground_state": {"method": "r²SCAN+U", "program": "dft", "energy_above_hull_meV_per_atom": 0, "magnetic_order": "antiferromagnetic"}, "notes_on_the_results": {"notes": ["By Löwdin's projections, Mn's d orbitals hold 4.98 electrons, and dxy + dx²−y² − (dxz + dyz)/2 − dz² is −0.01, with z along the axis of Vzz. These counts move charge from anions to cations, so they compare only between sites with like neighbours, and to about 0.03 electron. A positive imbalance makes Vzz more positive, but uneven p orbitals, which aren't counted, often outweigh it."]}, "run_times": {"this_property": ["r²SCAN+U single point with electric field gradients (20 atoms, 200 k-points, spin-polarised): 49 s on 16 vCPUs (AMD EPYC).", "r²SCAN+U single point (20 atoms, 200 k-points, spin-polarised): 39 s on 16 vCPUs (AMD EPYC).", "Together these used 23 vCPU-minutes."]}}